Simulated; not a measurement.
{"material": "amorphous Ge₃₁Sb₁₁Te₅₈", "family": "selector and phase-change alloys", "design": {"base": "Te", "second": "Sb", "second_percent": 11, "third": "Ge", "third_percent": 31, "fourth": null, "fourth_percent": 0}, "nominal_atomic_percent": {"Ge": 31.0, "Sb": 11.0, "Te": 58.0}, "method": "One cell of this glass, which learned potentials quenched from the melt and DFT then relaxed. One cell's values scatter about the glass's. The melts were cooled under a load, which was chosen to bring six trial glasses near their measured densities. So fast a quench leaves more disorder than a real glass has, and the composition may really crystallise or unmix. VASP then calculated the cells in r²SCAN+rVV10 at one k-point, without spin. A cell counts as relaxed if no force is over 0.15 eV/Å. A learned potential proposes how the ions follow a strain or a field, and directions in which it slides are pinned. That can leave one cell's modulus a fifth too high. The moduli are Voigt's averages, an upper bound. Neighbours are counted within 0.4 Å of the sum of their covalent radii but not across four-membered rings, and their means are over the atoms. The mean bond length averages each kind of bond's median. The formation energy is from the elements' crystals and molecules, whose runs had their own cutoff and k-meshes, with no correction. The electrons' responses are plain r²SCAN's. The spectrum is of independent electrons on a finer mesh, with the empty bands raised by HSE06's shift. Tauc's line is fitted where α is 100,000 to 400,000 per cm. The index is at 1550 nm, from that spectrum alone. The index leaves out the defects' absorption, below the Tauc gap or under 0.25 eV in r²SCAN. A nearly gapless cell's index can be a fifth from the others'.", "check_against_measurements": {"summary": "Against measurements on chalcogenide films and glasses, this method's mean error, and its root-mean-square error in a change, were: density 3% low and 4% (32 cases, and 1 with no value); Young's modulus 14% low and 20% (32 cases); index 7% high and 11% (18 cases); dielectric constant κ 4% high and 24% (8 cases, and 2 with no value); Tauc gap 22% low and 29% (27 cases). Over amorphous materials of all sorts, they were 1% high and 2% for 50 bond lengths, and 1% high and 13% for 53 coordination numbers. Between like materials the Tauc gap did no better than predicting no change. There were too few cases to judge dielectric constant κ. No formation energy or thermal conductivity was compared.", "properties": {"density": {"bar": "met", "least_change_taken_as_resolved": "10%"}, "Young's modulus": {"bar": "missed, with an error in a change of 20%, against a bar of 13% and 44% for predicting no change", "least_change_taken_as_resolved": "22%"}, "refractive index": {"bar": "missed, with an error in a change of 11%, against a bar of 3.5% and 22% for predicting no change", "least_change_taken_as_resolved": "13%"}, "mean bond length": {"bar": "missed, with an error in a change of 2.7% among films, against a bar of 2% and 22% for predicting no change", "least_change_taken_as_resolved": "4%"}, "mean coordination number": {"bar": "missed, with an error in a change of 13% (15% among films), against a bar of 10% and 69% for predicting no change", "least_change_taken_as_resolved": "17%"}}, "failed": {"Tauc gap, between like materials": "an error in a change of 29%, against a bar of 9% and 24% for predicting no change"}}, "atoms_in_the_cell": {"Ge": 31, "Sb": 12, "Te": 58}, "density_g_per_cm3": 5.612, "youngs_modulus_gpa": 26.307, "mean_coordination": 2.851, "mean_bond_length_angstrom": 2.773, "formation_energy_ev_per_atom": 0.036, "refractive_index": 4.768, "tauc_gap_ev": 0.402, "bulk_modulus_gpa": 21.162, "shear_modulus_gpa": 10.174, "hse06_gap_between_levels_at_gamma_ev": 0.273, "failures": ["It gave no response to a field. Its gap in r²SCAN is under 0.25 eV, which is too narrow for a finite field."], "structure_from_the_learned_potential": {"cubic_cell_side_angstrom": 14.764, "positions_angstrom": {"Ge": [[10.17, 13.802, 14.403], [8.157, 10.441, 2.195], [4.38, 7.011, 5.681], [4.69, 12.369, 0.075], [3.476, 6.479, 11.048], [14.263, 8.501, 14.105], [8.71, 3.761, 9.825], [2.753, 0.202, 7.189], [14.657, 3.914, 10.476], [8.416, 6.601, 2.427], [13.181, 11.643, 0.656], [2.571, 4.124, 7.246], [2.776, 0.689, 12.0], [4.614, 10.077, 3.9], [8.774, 14.043, 9.977], [7.12, 1.374, 13.09], [14.11, 3.146, 6.96], [13.969, 12.442, 4.623], [6.834, 7.657, 9.696], [13.003, 9.271, 10.482], [3.857, 13.806, 4.029], [12.129, 5.321, 2.107], [13.975, 10.63, 6.661], [5.588, 8.798, 13.018], [3.392, 1.206, 1.303], [7.773, 1.362, 2.412], [5.468, 12.149, 10.751], [12.576, 1.328, 12.142], [11.535, 9.537, 3.231], [0.135, 13.239, 11.703], [6.552, 5.267, 12.916]], "Sb": [[10.881, 13.97, 2.878], [10.13, 4.376, 13.557], [0.843, 9.927, 10.566], [3.231, 11.327, 7.34], [4.29, 8.135, 2.037], [10.814, 5.565, 5.575], [6.989, 4.219, 5.955], [14.348, 3.708, 14.02], [2.257, 4.145, 4.459], [13.66, 0.008, 6.158], [10.677, 8.887, 7.443], [9.959, 1.557, 6.063]], "Te": [[7.598, 14.251, 0.376], [7.578, 4.062, 0.218], [8.796, 8.815, 4.203], [0.532, 0.432, 13.493], [7.831, 11.898, 8.384], [2.331, 11.216, 4.618], [8.055, 7.255, 12.15], [12.024, 7.156, 9.233], [6.141, 3.695, 10.915], [14.171, 9.697, 2.047], [11.877, 8.962, 12.808], [12.811, 5.118, 11.902], [12.096, 11.094, 8.697], [7.731, 1.985, 7.992], [10.578, 7.059, 0.739], [9.778, 1.973, 11.785], [8.717, 9.653, 9.708], [11.225, 14.35, 7.636], [6.297, 14.72, 10.82], [13.787, 1.61, 9.752], [10.523, 11.233, 0.702], [3.397, 9.943, 14.711], [11.572, 2.945, 0.743], [9.564, 12.387, 12.084], [1.375, 2.735, 1.735], [5.153, 1.559, 3.242], [11.317, 11.873, 4.757], [0.265, 11.359, 13.591], [8.538, 6.271, 7.195], [4.285, 6.265, 13.683], [8.276, 14.465, 4.518], [6.962, 11.299, 12.829], [12.294, 1.434, 4.052], [1.879, 3.921, 12.116], [4.676, 5.625, 7.87], [5.549, 9.281, 6.24], [6.094, 11.98, 3.018], [14.228, 4.392, 4.573], [11.593, 3.766, 7.627], [1.109, 9.09, 7.838], [4.545, 8.994, 10.398], [9.159, 3.87, 3.962], [4.416, 1.927, 13.811], [14.488, 6.064, 0.871], [13.684, 13.848, 1.936], [0.459, 5.379, 8.336], [3.327, 12.736, 12.397], [5.002, 13.729, 6.82], [1.951, 7.046, 4.817], [12.252, 13.569, 11.267], [1.137, 13.201, 8.231], [1.02, 7.394, 11.746], [2.568, 13.509, 1.458], [12.906, 8.465, 5.433], [6.888, 8.428, 0.906], [5.651, 5.806, 3.779], [1.805, 0.85, 4.845], [3.18, 2.154, 8.821]]}}, "structure_relaxed_by_dft": {"cubic_cell_side_angstrom": 14.871, "positions_angstrom": {"Ge": [[10.038, 13.855, 14.505], [8.213, 10.317, 2.236], [4.495, 7.059, 5.717], [4.728, 12.439, 0.077], [3.359, 6.501, 11.121], [14.324, 8.506, 14.133], [8.827, 3.777, 10.015], [2.872, 0.2, 7.292], [14.763, 3.902, 10.461], [8.484, 6.387, 2.163], [13.103, 11.626, 0.421], [2.595, 4.147, 7.249], [2.672, 0.769, 12.115], [4.773, 10.167, 3.899], [8.766, 14.084, 10.072], [7.084, 1.457, 13.056], [14.307, 3.24, 6.96], [14.029, 12.522, 4.644], [6.807, 7.613, 9.807], [13.063, 9.376, 10.592], [4.014, 13.951, 4.045], [12.183, 5.316, 2.035], [13.972, 10.879, 6.846], [5.473, 8.898, 13.153], [3.477, 1.336, 1.307], [7.85, 1.557, 2.261], [5.506, 12.179, 10.976], [12.747, 1.347, 12.099], [11.711, 9.92, 3.609], [0.165, 13.337, 11.85], [6.511, 5.335, 12.983]], "Sb": [[10.991, 14.143, 2.834], [10.106, 4.288, 13.575], [0.817, 10.061, 10.677], [3.309, 11.435, 7.368], [4.371, 8.156, 2.104], [10.926, 5.659, 5.737], [7.088, 4.247, 6.032], [14.453, 3.679, 14.068], [2.268, 4.29, 4.388], [13.862, 14.869, 6.152], [10.675, 9.083, 7.654], [10.147, 1.668, 6.101]], "Te": [[7.465, 14.476, 0.308], [7.533, 4.092, 0.205], [9.331, 8.668, 3.99], [0.513, 0.39, 13.721], [7.88, 11.928, 8.421], [2.47, 11.333, 4.589], [7.994, 7.372, 12.298], [12.1, 7.276, 9.279], [6.173, 3.787, 10.932], [13.822, 9.534, 1.896], [11.963, 8.955, 12.905], [12.832, 4.953, 11.909], [12.037, 11.262, 8.99], [7.931, 2.051, 8.101], [10.627, 6.916, 0.511], [9.83, 1.85, 11.858], [8.682, 9.686, 9.828], [11.349, 14.389, 7.58], [6.287, 14.775, 10.896], [14.04, 1.532, 9.716], [10.236, 11.281, 0.782], [3.353, 9.986, 0.087], [11.613, 2.929, 0.658], [9.562, 12.407, 12.196], [1.367, 2.78, 1.774], [5.277, 1.668, 3.213], [11.267, 12.226, 4.979], [0.401, 11.344, 13.736], [8.596, 6.307, 7.309], [4.209, 6.322, 13.745], [8.382, 14.838, 4.448], [7.042, 11.321, 13.123], [12.468, 1.45, 4.044], [1.856, 3.929, 12.154], [4.747, 5.63, 7.902], [5.76, 9.303, 6.176], [6.464, 12.04, 3.224], [14.322, 4.48, 4.541], [11.766, 3.771, 7.704], [0.988, 9.256, 7.913], [4.512, 9.015, 10.498], [9.353, 3.975, 4.044], [4.389, 2.06, 13.867], [14.582, 6.11, 0.753], [13.782, 13.682, 1.982], [0.504, 5.456, 8.401], [3.365, 12.936, 12.62], [5.102, 13.776, 7.052], [2.043, 7.168, 4.851], [12.377, 13.602, 11.537], [1.26, 13.253, 8.3], [0.876, 7.462, 11.748], [2.688, 13.703, 1.562], [13.031, 8.677, 5.569], [6.953, 8.412, 0.849], [5.749, 5.812, 3.81], [1.949, 0.769, 4.916], [3.255, 2.201, 8.884]]}}, "run_times": ["melt and quench on a learned NEP in LAMMPS, and an anneal on PET-MAD-S 1.6, 6 runs (96 to 104 atoms): 940 to 1,360 s each on 4 vCPUs (AMD EPYC).", "r²SCAN+rVV10 relaxation in VASP, 6 runs (96 to 104 atoms): 573 to 1,409 s each on 16 vCPUs (AMD EPYC, Intel Xeon).", "r²SCAN response to a field in VASP, with no result, 3 runs: 68 to 140 s each on 16 vCPUs (AMD EPYC).", "r²SCAN+rVV10 elastic constants in VASP, 6 runs (96 to 104 atoms): 763 to 1,291 s each on 16 vCPUs (AMD EPYC, Intel Xeon).", "HSE06 levels in VASP, 4 runs (96 to 104 atoms): 227 to 342 s each on 16 vCPUs (AMD EPYC, Intel Xeon).", "r²SCAN optical spectrum in VASP, 4 runs (96 to 104 atoms): 441 to 1,061 s each on 16 vCPUs (AMD EPYC).", "r²SCAN response to a field in VASP (104 atoms): 5,104 s on 16 vCPUs (AMD EPYC).", "r²SCAN+rVV10 force constants in VASP (104 atoms): 682 s on 16 vCPUs (AMD EPYC)."]}